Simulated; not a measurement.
{"formula": "Ti5Si3", "space_group": "P6_3/mcm", "property": "dilute substitutional solute", "of": {"solute": "V"}, "method": {"name": "r²SCAN supercell, relaxed in a fixed cell and corrected for its strain", "program": "dft", "known_error": "In pure non-magnetic metals, plain r²SCAN missed 22 measured heats of solution by 0.13 eV on average and up to 0.5, 32 changes of volume by 0.6 Å³ and up to 3.8, with transition metals' the worst, and 18 bindings with a vacancy by 0.07 eV and up to 0.2, and all three heats at saturation were 0.3 to 0.7 eV too high; no compound was checked."}, "notes": ["Those differ slightly, which adds to the error of any difference between the runs, and can by itself fail a check.", "One atom of V took the place of one of Ti or Si in a supercell of 96 atoms that repeats every 10.2 Å, and the atoms were relaxed in the fixed cell. Each of three unlike sites was calculated.", "No site between the atoms was calculated. Each relaxation kept its starting symmetry, so a lower form with less would have been missed. Zero-point motion and the entropy of vibrations are left out.", "An element's sites are numbered in the order in which the structure lists them."], "values": {"replaces": "Ti", "site": ["Ti", "4d", "1/3", "2/3", 0], "heat_of_solution_from_its_element_eV": -0.67, "chemical_potential_of_the_replaced_atom_for_that_heat_from_its_element_eV": -0.71, "heat_of_solution_at_saturation_eV": 0.03, "change_of_volume_Å3_per_solute_atom": -4.4, "solute_moment_μB": 0.2}, "structure": {"cell": {"a": 7.445, "c": 5.112}, "sites": [["Ti", "4d", "1/3", "2/3", 0], ["Ti", "6g", 0.2506, 0, 0.25], ["Si", "6g", 0.6081, 0, 0.25]], "relaxed_in": "r²SCAN", "starting_structure": "a measured one from the Crystallography Open Database"}, "ground_state": {"method": "r²SCAN", "program": "dft", "energy_above_hull_meV_per_atom": 0, "magnetic_order": "none"}, "notes_on_the_results": {"notes": ["Its heat of solution on Ti1 is −0.67 eV, counted from bcc V (space group Im-3m), so dissolving it gives off heat. That is for the growth of the host that favours the solute most, with a chemical potential, counted from the element at 0 K, of −0.71 eV for Ti, in equilibrium with solid Ti₅Si₄ from the Materials Project. It would be 0.03 eV on Ti2 and 0.94 eV on Si, in the growth that favours each. At saturation the heat on Ti1 is 0.03 eV, with chemical potentials, counted from the elements at 0 K, of −0.70 eV for V and −0.71 eV for Ti, in equilibrium with solid Ti₃V₂Si₃ from the Materials Project. The higher that is, the less dissolves.", "Relaxing moves the nearest atoms: 2 Ti by 0.04 Å inwards on average; 6 Si by 0.04 Å inwards on average. By the cell's stress and the host's bulk modulus, each atom of V would shrink the crystal by 4.4 Å³, or 28% of a mean atom's volume. The V has a moment of 0.16 μB. A real solute's may fluctuate or be screened, which this calculation can't show, and its size and heat depend on it."]}, "run_times": {"this_property": ["Choice of a supercell: 2 s on 16 vCPUs (Intel Xeon).", "r²SCAN single point, 7 runs: from 11 s (16 atoms, 900 k-points) to 11 min (96 atoms, 3×3×3 k-mesh, spin-polarised) on 16 vCPUs, summing to 31 min.", "r²SCAN single point (96 atoms, 150 k-points, spin-polarised): 11 min on 32 vCPUs (AMD EPYC).", "r²SCAN relaxation in a fixed cell, 8 runs (96 atoms, 3×3×3 k-mesh): from 78 s (4 steps) to 12 min (spin-polarised, 4 steps) on 16 vCPUs (AMD EPYC), summing to 30 min.", "r²SCAN single point (96 atoms, 150 k-points, spin-polarised): 3.0 h on 16 vCPUs (AMD EPYC).", "Together these used 70 vCPU-hours.", "Its runs, timed or not, include those on the perfect crystal, but not any shared ones behind its elements' energies and its competing phases."]}}